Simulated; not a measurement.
{"formula": "YAuO3", "space_group": "P2_1/m", "property": "lattice thermal conductivity", "of": {"temperature_K": 300}, "method": {"name": "the phonons' Boltzmann equation with three-phonon, four-phonon and isotope scattering, and wave-like tunnelling between branches, on forces from r²SCAN", "program": "The DFT code, phono3py 4.13 and FourPhonon 1.3, with our own scripts for the force constants", "known_error": "In our test of r²SCAN near 300 K on 44 crystals that are bonded in three dimensions, it lay typically 13% above single crystals' measured values and 50% above polycrystals', and one in ten was off by a factor of 2."}, "notes": ["The conductivity is a mean over directions, for the perfect lattice as it is at 0 K, whether or not that survives to this temperature.", "The force constants were fitted to the forces in 142 randomly displaced supercells, with Born charges found by perturbation theory with r²SCAN.", "The strongest bonds set the cubic forces' share, which says little of a loosely held atom.", "The carriers' medians are weighted by the heat that each mode carries, and that of the free path needn't be the product of the other two. These medians follow whichever modes still carry the heat, so more scattering can raise them.", "The carriers' speed along a direction is only its part that way, and the figures that name no direction are of the mean.", "Branches are counted from the lowest at each wavevector.", "The phonons' mesh has 945 wavevectors, and a listed mode's share of the heat is that of all its equivalent wavevectors together. The modes nearest Γ also stand for the longer waves that the mesh misses, so their shares, and those of the lowest frequencies, depend on the mesh.", "Tunnelling between branches is in the conductivity, and is left out of the shares of the heat and of the medians.", "The grains' walls are taken to scatter every phonon. The values by axis within one grain include tunnelling.", "The crystal is taken as perfectly ordered, and any mixing of its elements on one kind of site, as in a solid solution, would usually lower the conductivity, and greatly if their masses differ widely.", "An element's sites are numbered in the order in which the structure lists them.", "Wavevectors q are in the reciprocal axes of the conventional cell.", "The values leave out spin–orbit coupling.", "The remaining notes are on the crystal's structure and ground state.", "In our tests on compounds of Rh, Ir, Pd, Pt or Au with oxygen or a halogen, the gap in r²SCAN was typically 30 to 50% narrower than HSE06's, which may itself be too wide."], "values": {"conductivity_W_per_m_K": 15, "conductivity_by_axis_W_per_m_K": {"a": 10, "b": 19, "c": 15}, "principal_conductivities_W_per_m_K": [7.0, 19, 19], "isotopically_pure_conductivity_W_per_m_K": 15, "conductivity_in_100_nm_grains_W_per_m_K": 9.0, "conductivity_by_axis_within_one_100_nm_grain_W_per_m_K": {"a": 6.0, "b": 13, "c": 8.3}, "frequency_below_which_heat_is_carried_in_100_nm_grains_cm-1": {"50%": 95, "90%": 245}, "percent_of_heat_by_the_lowest_three_branches_in_100_nm_grains": 56, "lattice_thermal_diffusivity_mm2_per_s": 5.9, "isochoric_heat_capacity_MJ_per_m3_K": 2.53, "heat_carriers": {"median_free_path_nm": 45, "median_speed_km_per_s": 2.8, "median_lifetime_ps": 16, "percent_of_heat_capacity_that_carries_half_the_heat": 1.8}, "heat_carriers_along_the_best_direction": {"median_speed_km_per_s": 2.2, "median_lifetime_ps": 13, "percent_of_heat_capacity_that_carries_half_the_heat": 1.9}, "heat_carriers_along_the_worst_direction": {"median_speed_km_per_s": 1.5, "median_lifetime_ps": 16, "percent_of_heat_capacity_that_carries_half_the_heat": 1.1}, "frequency_below_which_heat_is_carried_cm-1": {"50%": 70, "90%": 183}, "percent_of_heat_by_frequency_cm-1": {"0 to 50": 33, "50 to 100": 36, "100 to 150": 17, "150 to 200": 5, "200 to 250": 3, "250 to 300": 1, "over 300": 5}, "percent_of_heat_by_branch": {"1": 18, "2": 25, "3": 27, "4": 4, "5": 6, "6": 4, "7 to 30": 17}, "modes_that_carry_the_most_heat": [{"branch": 3, "at": "q = (0, 0, 1/9)", "equivalent_wavevectors": 2, "frequency_cm-1": 41, "speed_km_per_s": 6.3, "lifetime_ps": 99, "percent_of_heat": 3.4}, {"branch": 3, "at": "q = (0, 1/7, 0)", "equivalent_wavevectors": 2, "frequency_cm-1": 41, "speed_km_per_s": 5.6, "lifetime_ps": 86, "percent_of_heat": 2.5}, {"branch": 3, "at": "q = (1/15, 0, 0)", "equivalent_wavevectors": 2, "frequency_cm-1": 31, "speed_km_per_s": 4.9, "lifetime_ps": 120, "percent_of_heat": 2.3}, {"branch": 3, "at": "q = (0, 1/7, 1/9)", "equivalent_wavevectors": 4, "frequency_cm-1": 54, "speed_km_per_s": 5.5, "lifetime_ps": 44, "percent_of_heat": 2.0}, {"branch": 2, "at": "q = (1/15, 1/7, 0)", "equivalent_wavevectors": 4, "frequency_cm-1": 30, "speed_km_per_s": 3.1, "lifetime_ps": 120, "percent_of_heat": 1.8}, {"branch": 2, "at": "q = (0, 1/7, 0)", "equivalent_wavevectors": 2, "frequency_cm-1": 22, "speed_km_per_s": 3.1, "lifetime_ps": 200, "percent_of_heat": 1.7}, {"branch": 2, "at": "q = (0, 1/7, 1/9)", "equivalent_wavevectors": 4, "frequency_cm-1": 35, "speed_km_per_s": 3.6, "lifetime_ps": 80, "percent_of_heat": 1.5}, {"branch": 1, "at": "q = (1/15, 0, 0)", "equivalent_wavevectors": 2, "frequency_cm-1": 15, "speed_km_per_s": 3.1, "lifetime_ps": 190, "percent_of_heat": 1.5}], "heat_capacity_weighted_anharmonic_linewidth_percent_of_frequency": 1.2, "cubic_forces_at_classical_thermal_displacements_percent_of_harmonic": 15, "four_phonon_percent_of_heat_carrying_phonons_scattering": 4, "tunnelling_percent_of_conductivity": 1}, "structure": {"cell": {"a": 3.423, "b": 6.778, "c": 5.52, "beta": 91.15}, "sites": [["Y", "2e", 0.2651, 0.25, 0.506], ["Au", "2a", 0, 0, 0], ["O", "2e", 0.8178, 0.25, 0.1636], ["O", "4f", 0.2441, 0.556, 0.3236]], "relaxed_in": "r²SCAN", "starting_structure": "a calculated one from the Alexandria database"}, "ground_state": {"method": "r²SCAN", "program": "dft", "energy_above_hull_meV_per_atom": 6, "magnetic_order": "none"}, "notes_on_the_results": {"notes": ["The direction of the lowest principal value lies 31° from a.", "The conductivity would be 4% higher without four-phonon scattering, and 2% lower in the relaxation-time approximation.", "Our own correction for the longest sound waves, which phono3py's mesh samples poorly, gives 11% of the conductivity.", "By the fitted force constants, the lowest optical mode at Γ is 104 cm⁻¹, moving the atoms mostly along a, with 93% of its kinetic energy on Au; and the lowest mode of the waves that double the cell, at q = (0, 0, 1/2), is 59 cm⁻¹, moving the atoms mostly along a, with 78% of its kinetic energy on Y and 22% on O (20% on O2). A mode can be low because its atoms are heavy, so these shares needn't show which atom is held most loosely.", "A separate calculation of its harmonic spectrum, by frozen waves, found no imaginary mode at its own wavevectors.", "The remaining notes are on the crystal's structure and ground state.", "The crystal lies 6 meV per atom above another structure of this formula, one built by analogy with a form of LaAuO₃, in space group Pbcm."]}, "run_times": {"this_property": ["Drawing of randomly displaced supercells: 1 s on 4 vCPUs (AMD EPYC).", "r²SCAN single point, 80 runs: from 12 s (40 atoms, 2×2×2 k-mesh) to 38 s (40 atoms, 12 k-points) on 4 vCPUs (AMD EPYC), summing to 27 min.", "r²SCAN single point, 66 runs: from 10 s (40 atoms, 15 k-points) to 35 s (50 atoms, 15 k-points) on 16 vCPUs, summing to 19 min.", "r²SCAN DFPT permittivity and Born charges with their ground state (10 atoms, 108 k-points, further k-points of its own for the field's response): 22 s on 16 vCPUs (AMD EPYC).", "phono3py and FourPhonon, phonon Boltzmann transport with three-phonon scattering and randomly sampled four-phonon processes, after a fit of force constants to given forces (10 atoms, 945 three-phonon q-points): 7.1 min on 16 vCPUs (Intel Xeon).", "Together these used 8.9 vCPU-hours."]}}